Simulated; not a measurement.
{"material": "amorphous HfZnO₃ on GaN", "family": "amorphous insulators on GaN and silicon carbide", "design": {"channel": "GaN", "host": "Zn", "guest": "Hf", "share": 0.5, "nitrogen": 0}, "what": "one periodic stack of amorphous HfZnO₃ and GaN(0001), with two interfaces", "formula": "Ga120Hf24Zn24H18N120O81", "method": "Quenched from the melt with the learned potential PET-MAD, and partly relaxed in r²SCAN with the channel's inner planes held. The barriers use this stack's line-up, HSE06 edges for the channel, and dielectric-dependent PBE0 edges for the vibrating glass. The channel is two mirrored halves, whose backs are capped with hydrogen and face each other across a gap.", "check_against_measurements": {"summary": "Barriers for holes were compared with 18 photoemission values from three groups, mostly of simple oxides on GaN. A change of insulator within one group's values was 0.63 eV off, against 1.03 eV for predicting no change, but among the metal oxides alone it was hardly better than predicting no change. Barriers for electrons failed the same check (1.6 eV off, no better than no change), and oxynitrides, the interface's own dipole and the other properties are unchecked.", "properties": {"barrier for holes": {"bar": "missed, with an error in a change of 0.63 eV, where 0.5 was allowed and predicting no change gives 1.03", "least_change_taken_as_resolved": "0.65 eV"}}, "failed": {"barrier for electrons": "an error in a change of 1.63 eV, against a bar of 0.50 and 1.60 for predicting no change"}}, "known_limit": "Against 12 measured cases on GaN and SiC, ten of this method's conduction edges were within about 0.8 eV, as often high as low. MgO's was about 3 eV too low, and that of an oxide of Al and Ti 1.5 eV too high. So a change in the barrier for electrons between insulators was no better than predicting none.", "caveats": ["By our own rule, a cell is partly crystallised if its cations' strongest Bragg peak is over half a perfect crystal's. Glassy ones have 0.15 to 0.4 of it, and some lie between.", "The hybrid's gaps of these glasses can miss those of real films by about 2 eV either way. Silica's is 9.9 eV against a measured 8.9 (Afanas'ev and Stesmans, 2000), and MgO's barriers on GaN are 2.3 eV for holes and 0.1 for electrons, against a measured 1.2 and 2.8 (Supardan and colleagues, 2019)."], "against_photoemission": "This very pair wasn't compared. In the check's HfO₂ on GaN, the barrier for holes is 0.31 eV above the median of 2 series of measurements (whose values span 1.3 eV). In the check's ZnO on GaN, the barrier for holes is 0.71 eV below one group's measured value. This design may miss by another amount.", "quench_ps": 13.8, "partly_crystallised": false, "strongest_bragg_peak_of_the_cations": 0.272, "barriers_ev": {"electrons": 0.778, "holes": 1.077}, "r2scan_gap_at_one_k_point_ev": 2.421, "largest_force_left_ev_angstrom": 0.075, "structure_from_learned_potential": {"lattice_angstrom": [[9.567, 5.524, 0.0], [-9.567, 5.524, 0.0], [0.0, 0.0, 46.907]], "sites_fractional": [["Ga", 0.9989, 0.5037, 0.5982], ["Ga", 0.168, 0.8348, 0.5959], ["Ga", 0.0019, 0.0061, 0.5968], ["Ga", 0.1622, 0.3392, 0.5987], ["Ga", 0.3364, 0.6702, 0.5974], ["Ga", 0.3345, 0.174, 0.5959], ["Ga", 0.5005, 0.5083, 0.6], ["Ga", 0.6688, 0.8389, 0.5977], ["Ga", 0.4958, 0.0054, 0.5996], ["Ga", 0.665, 0.3386, 0.5978], ["Ga", 0.8376, 0.6732, 0.5991], ["Ga", 0.833, 0.1689, 0.5982], ["N", 0.1674, 0.6671, 0.5842], ["N", 0.3329, 0.0049, 0.5838], ["N", 0.1654, 0.1736, 0.5844], ["N", 0.3321, 0.5017, 0.5846], ["N", 0.5028, 0.8419, 0.5847], ["N", 0.5013, 0.3431, 0.5842], ["N", 0.6692, 0.6711, 0.5855], ["N", 0.8346, 0.0043, 0.5842], ["N", 0.6654, 0.1688, 0.5854], ["N", 0.8336, 0.5058, 0.5846], ["N", 0.0014, 0.8384, 0.5841], ["N", 0.9963, 0.3356, 0.5844], ["Ga", 0.1667, 0.666, 0.5426], ["Ga", 0.334, 0.0007, 0.5424], ["Ga", 0.1664, 0.1679, 0.5427], ["Ga", 0.3334, 0.4998, 0.5431], ["Ga", 0.5005, 0.835, 0.543], ["Ga", 0.5008, 0.3356, 0.5428], ["Ga", 0.6668, 0.6665, 0.5434], ["Ga", 0.8333, 0.0006, 0.5426], ["Ga", 0.6663, 0.1665, 0.5433], ["Ga", 0.8335, 0.5008, 0.5431], ["Ga", 0.9996, 0.8335, 0.5426], ["Ga", 0.9996, 0.3335, 0.5429], ["N", 0.0, 0.5, 0.5291], ["N", 0.1667, 0.8333, 0.5291], ["N", 0.0, 0.0, 0.5291], ["N", 0.1667, 0.3333, 0.5291], ["N", 0.3333, 0.6667, 0.5291], ["N", 0.3333, 0.1667, 0.5291], ["N", 0.5, 0.5, 0.5291], ["N", 0.6667, 0.8333, 0.5291], ["N", 0.5, 0.0, 0.5291], ["N", 0.6667, 0.3333, 0.5291], ["N", 0.8333, 0.6667, 0.5291], ["N", 0.8333, 0.1667, 0.5291], ["Ga", 0.0, 0.5, 0.4874], ["Ga", 0.1667, 0.8333, 0.4874], ["Ga", 0.0, 0.0, 0.4874], ["Ga", 0.1667, 0.3333, 0.4874], ["Ga", 0.3333, 0.6667, 0.4874], ["Ga", 0.3333, 0.1667, 0.4874], ["Ga", 0.5, 0.5, 0.4874], ["Ga", 0.6667, 0.8333, 0.4874], ["Ga", 0.5, 0.0, 0.4874], ["Ga", 0.6667, 0.3333, 0.4874], ["Ga", 0.8333, 0.6667, 0.4874], ["Ga", 0.8333, 0.1667, 0.4874], ["N", 0.1667, 0.6667, 0.4738], ["N", 0.3333, 1.0, 0.4738], ["N", 0.1667, 0.1667, 0.4738], ["N", 0.3333, 0.5, 0.4738], ["N", 0.5, 0.8333, 0.4738], ["N", 0.5, 0.3333, 0.4738], ["N", 0.6667, 0.6667, 0.4738], ["N", 0.8333, 1.0, 0.4738], ["N", 0.6667, 0.1667, 0.4738], ["N", 0.8333, 0.5, 0.4738], ["N", 0.0, 0.8333, 0.4738], ["N", 1.0, 0.3333, 0.4738], ["Ga", 0.1667, 0.6667, 0.4321], ["Ga", 0.3333, 1.0, 0.4321], ["Ga", 0.1667, 0.1667, 0.4321], ["Ga", 0.3333, 0.5, 0.4321], ["Ga", 0.5, 0.8333, 0.4321], ["Ga", 0.5, 0.3333, 0.4321], ["Ga", 0.6667, 0.6667, 0.4321], ["Ga", 0.8333, 1.0, 0.4321], ["Ga", 0.6667, 0.1667, 0.4321], ["Ga", 0.8333, 0.5, 0.4321], ["Ga", 0.0, 0.8333, 0.4321], ["Ga", 1.0, 0.3333, 0.4321], ["N", 0.0, 0.5, 0.4184], ["N", 0.1667, 0.8333, 0.4184], ["N", 0.0, 0.0, 0.4184], ["N", 0.1667, 0.3333, 0.4184], ["N", 0.3333, 0.6667, 0.4184], ["N", 0.3333, 0.1667, 0.4184], ["N", 0.5, 0.5, 0.4184], ["N", 0.6667, 0.8333, 0.4184], ["N", 0.5, 0.0, 0.4184], ["N", 0.6667, 0.3333, 0.4184], ["N", 0.8333, 0.6667, 0.4184], ["N", 0.8333, 0.1667, 0.4184], ["Ga", 0.0, 0.5, 0.3767], ["Ga", 0.1667, 0.8333, 0.3767], ["Ga", 0.0, 0.0, 0.3767], ["Ga", 0.1667, 0.3333, 0.3767], ["Ga", 0.3333, 0.6667, 0.3767], ["Ga", 0.3333, 0.1667, 0.3767], ["Ga", 0.5, 0.5, 0.3767], ["Ga", 0.6667, 0.8333, 0.3767], ["Ga", 0.5, 0.0, 0.3767], ["Ga", 0.6667, 0.3333, 0.3767], ["Ga", 0.8333, 0.6667, 0.3767], ["Ga", 0.8333, 0.1667, 0.3767], ["N", 0.1667, 0.6667, 0.363], ["N", 0.3333, 1.0, 0.363], ["N", 0.1667, 0.1667, 0.363], ["N", 0.3333, 0.5, 0.363], ["N", 0.5, 0.8333, 0.363], ["N", 0.5, 0.3333, 0.363], ["N", 0.6667, 0.6667, 0.363], ["N", 0.8333, 1.0, 0.363], ["N", 0.6667, 0.1667, 0.363], ["N", 0.8333, 0.5, 0.363], ["N", 0.0, 0.8333, 0.363], ["N", 1.0, 0.3333, 0.363], ["H", 0.3333, 1.0, 0.3413], ["H", 0.1667, 0.1667, 0.3413], ["H", 0.3333, 0.5, 0.3413], ["H", 0.5, 0.8333, 0.3413], ["H", 0.6667, 0.6667, 0.3413], ["H", 0.6667, 0.1667, 0.3413], ["H", 0.8333, 0.5, 0.3413], ["H", 0.0, 0.8333, 0.3413], ["H", 1.0, 0.3333, 0.3413], ["Ga", 0.9989, 0.5017, 0.0016], ["Ga", 0.1694, 0.8354, 0.0006], ["Ga", 0.0009, 0.0015, 0.0011], ["Ga", 0.1689, 0.335, 0.0032], ["Ga", 0.3304, 0.6626, 0.0023], ["Ga", 0.3403, 0.1682, 0.9999], ["Ga", 0.5034, 0.4954, 0.0002], ["Ga", 0.6595, 0.825, 0.9987], ["Ga", 0.5023, 0.9972, 0.9988], ["Ga", 0.6672, 0.3291, 0.9982], ["Ga", 0.8313, 0.6663, 0.0007], ["Ga", 0.8371, 0.1661, 0.999], ["N", 0.1655, 0.6679, 0.0146], ["N", 0.3373, 0.9997, 0.0135], ["N", 0.1704, 0.1664, 0.0136], ["N", 0.3387, 0.4998, 0.0145], ["N", 0.4983, 0.8311, 0.0139], ["N", 0.5048, 0.3313, 0.0144], ["N", 0.6664, 0.6653, 0.0141], ["N", 0.8292, 0.995, 0.0126], ["N", 0.6686, 0.1637, 0.0125], ["N", 0.8302, 0.4986, 0.0133], ["N", 0.0002, 0.8333, 0.0136], ["N", 0.9988, 0.3335, 0.0146], ["Ga", 0.1665, 0.6672, 0.0559], ["Ga", 0.3345, 0.0002, 0.0551], ["Ga", 0.1678, 0.1662, 0.0555], ["Ga", 0.335, 0.5004, 0.0559], ["Ga", 0.5005, 0.8339, 0.0553], ["Ga", 0.5011, 0.3332, 0.0554], ["Ga", 0.6665, 0.6668, 0.0553], ["Ga", 0.832, 0.9991, 0.0548], ["Ga", 0.6668, 0.1664, 0.0546], ["Ga", 0.832, 0.4993, 0.0551], ["Ga", 0.0, 0.8331, 0.0554], ["Ga", 0.999, 0.333, 0.0558], ["N", 0.0, 0.5, 0.069], ["N", 0.1667, 0.8333, 0.069], ["N", 0.0, 0.0, 0.069], ["N", 0.1667, 0.3333, 0.069], ["N", 0.3333, 0.6667, 0.069], ["N", 0.3333, 0.1667, 0.069], ["N", 0.5, 0.5, 0.069], ["N", 0.6667, 0.8333, 0.069], ["N", 0.5, 0.0, 0.069], ["N", 0.6667, 0.3333, 0.069], ["N", 0.8333, 0.6667, 0.069], ["N", 0.8333, 0.1667, 0.069], ["Ga", 0.0, 0.5, 0.1107], ["Ga", 0.1667, 0.8333, 0.1107], ["Ga", 0.0, 0.0, 0.1107], ["Ga", 0.1667, 0.3333, 0.1107], ["Ga", 0.3333, 0.6667, 0.1107], ["Ga", 0.3333, 0.1667, 0.1107], ["Ga", 0.5, 0.5, 0.1107], ["Ga", 0.6667, 0.8333, 0.1107], ["Ga", 0.5, 0.0, 0.1107], ["Ga", 0.6667, 0.3333, 0.1107], ["Ga", 0.8333, 0.6667, 0.1107], ["Ga", 0.8333, 0.1667, 0.1107], ["N", 0.1667, 0.6667, 0.1244], ["N", 0.3333, 1.0, 0.1244], ["N", 0.1667, 0.1667, 0.1244], ["N", 0.3333, 0.5, 0.1244], ["N", 0.5, 0.8333, 0.1244], ["N", 0.5, 0.3333, 0.1244], ["N", 0.6667, 0.6667, 0.1244], ["N", 0.8333, 1.0, 0.1244], ["N", 0.6667, 0.1667, 0.1244], ["N", 0.8333, 0.5, 0.1244], ["N", 0.0, 0.8333, 0.1244], ["N", 1.0, 0.3333, 0.1244], ["Ga", 0.1667, 0.6667, 0.1661], ["Ga", 0.3333, 1.0, 0.1661], ["Ga", 0.1667, 0.1667, 0.1661], ["Ga", 0.3333, 0.5, 0.1661], ["Ga", 0.5, 0.8333, 0.1661], ["Ga", 0.5, 0.3333, 0.1661], ["Ga", 0.6667, 0.6667, 0.1661], ["Ga", 0.8333, 1.0, 0.1661], ["Ga", 0.6667, 0.1667, 0.1661], ["Ga", 0.8333, 0.5, 0.1661], ["Ga", 0.0, 0.8333, 0.1661], ["Ga", 1.0, 0.3333, 0.1661], ["N", 0.0, 0.5, 0.1798], ["N", 0.1667, 0.8333, 0.1798], ["N", 0.0, 0.0, 0.1798], ["N", 0.1667, 0.3333, 0.1798], ["N", 0.3333, 0.6667, 0.1798], ["N", 0.3333, 0.1667, 0.1798], ["N", 0.5, 0.5, 0.1798], ["N", 0.6667, 0.8333, 0.1798], ["N", 0.5, 0.0, 0.1798], ["N", 0.6667, 0.3333, 0.1798], ["N", 0.8333, 0.6667, 0.1798], ["N", 0.8333, 0.1667, 0.1798], ["Ga", 0.0, 0.5, 0.2215], ["Ga", 0.1667, 0.8333, 0.2215], ["Ga", 0.0, 0.0, 0.2215], ["Ga", 0.1667, 0.3333, 0.2215], ["Ga", 0.3333, 0.6667, 0.2215], ["Ga", 0.3333, 0.1667, 0.2215], ["Ga", 0.5, 0.5, 0.2215], ["Ga", 0.6667, 0.8333, 0.2215], ["Ga", 0.5, 0.0, 0.2215], ["Ga", 0.6667, 0.3333, 0.2215], ["Ga", 0.8333, 0.6667, 0.2215], ["Ga", 0.8333, 0.1667, 0.2215], ["N", 0.1667, 0.6667, 0.2351], ["N", 0.3333, 1.0, 0.2351], ["N", 0.1667, 0.1667, 0.2351], ["N", 0.3333, 0.5, 0.2351], ["N", 0.5, 0.8333, 0.2351], ["N", 0.5, 0.3333, 0.2351], ["N", 0.6667, 0.6667, 0.2351], ["N", 0.8333, 1.0, 0.2351], ["N", 0.6667, 0.1667, 0.2351], ["N", 0.8333, 0.5, 0.2351], ["N", 0.0, 0.8333, 0.2351], ["N", 1.0, 0.3333, 0.2351], ["H", 0.3333, 1.0, 0.2569], ["H", 0.1667, 0.1667, 0.2569], ["H", 0.3333, 0.5, 0.2569], ["H", 0.5, 0.8333, 0.2569], ["H", 0.6667, 0.6667, 0.2569], ["H", 0.6667, 0.1667, 0.2569], ["H", 0.8333, 0.5, 0.2569], ["H", 0.0, 0.8333, 0.2569], ["H", 1.0, 0.3333, 0.2569], ["O", 0.216, 0.968, 0.6834], ["O", 0.9114, 0.3809, 0.9137], ["O", 0.485, 0.5339, 0.6393], ["O", 0.2993, 0.6455, 0.9632], ["Hf", 0.6281, 0.6302, 0.9318], ["O", 0.532, 0.4403, 0.8075], ["O", 0.3414, 0.1479, 0.907], ["O", 0.7716, 0.7342, 0.857], ["O", 0.3791, 0.7594, 0.6875], ["O", 0.7845, 0.6464, 0.8033], ["O", 0.8105, 0.7861, 0.9108], ["Zn", 0.7629, 0.6906, 0.705], ["Hf", 0.2645, 0.9537, 0.822], ["O", 0.8572, 0.1704, 0.9594], ["Hf", 0.6737, 0.4406, 0.7792], ["O", 0.9481, 0.957, 0.7875], ["Hf", 0.1265, 0.4693, 0.9395], ["Zn", 0.4992, 0.9375, 0.7089], ["O", 0.6751, 0.0257, 0.756], ["Hf", 0.4442, 0.79, 0.937], ["O", 0.8757, 0.5649, 0.7653], ["Hf", 0.3899, 0.154, 0.6712], ["O", 0.5316, 0.4783, 0.9621], ["O", 0.3583, 0.8792, 0.9093], ["Hf", 0.7125, 0.8696, 0.8816], ["O", 0.8248, 0.3499, 0.7373], ["O", 0.5873, 0.2027, 0.9093], ["O", 0.8272, 0.5498, 0.6996], ["O", 0.1619, 0.0893, 0.7389], ["O", 0.566, 0.6291, 0.6962], ["O", 0.0928, 0.8032, 0.7969], ["O", 0.7349, 0.0542, 0.9002], ["O", 0.8923, 0.8686, 0.686], ["O", 0.3858, 0.9219, 0.7954], ["O", 0.0058, 0.0084, 0.9611], ["O", 0.6852, 0.3182, 0.9585], ["O", 0.684, 0.8453, 0.6376], ["Hf", 0.5029, 0.315, 0.9296], ["Zn", 0.3096, 0.7851, 0.7645], ["Zn", 0.3391, 0.0065, 0.941], ["O", 0.6345, 0.25, 0.7907], ["Zn", 0.2904, 0.6065, 0.7156], ["O", 0.0391, 0.7163, 0.9098], ["O", 0.5409, 0.1274, 0.6944], ["Hf", 0.1912, 0.7053, 0.8848], ["O", 0.2237, 0.2672, 0.8601], ["O", 0.7706, 0.7622, 0.7442], ["O", 0.0463, 0.7696, 0.7342], ["Zn", 0.1787, 0.4347, 0.7645], ["Zn", 0.9533, 0.972, 0.8269], ["O", 0.9949, 0.9958, 0.6371], ["O", 0.1439, 0.5141, 0.868], ["O", 0.2657, 0.8338, 0.854], ["O", 0.216, 0.3453, 0.7944], ["Zn", 0.1199, 0.1337, 0.7774], ["Zn", 0.2147, 0.9535, 0.7257], ["Hf", 0.3316, 0.3231, 0.8221], ["Hf", 0.0307, 0.863, 0.6581], ["Hf", 0.7471, 0.203, 0.9285], ["Hf", 0.9503, 0.7854, 0.8779], ["Zn", 0.4671, 0.4446, 0.7138], ["O", 0.168, 0.8643, 0.9612], ["O", 0.1253, 0.3169, 0.9113], ["O", 0.5857, 0.8029, 0.8502], ["Hf", 0.9341, 0.7776, 0.769], ["O", 0.4171, 0.5133, 0.847], ["O", 0.3372, 0.1984, 0.6343], ["O", 0.6052, 0.7737, 0.9608], ["Hf", 0.5203, 0.7166, 0.6634], ["O", 0.8346, 0.1572, 0.6389], ["O", 0.4398, 0.4563, 0.9101], ["O", 0.4772, 0.0212, 0.6397], ["O", 0.4383, 0.115, 0.8455], ["Hf", 0.2866, 0.4487, 0.8835], ["Hf", 0.6347, 0.825, 0.7567], ["Hf", 0.6767, 0.3317, 0.7077], ["O", 0.2874, 0.4266, 0.727], ["O", 0.5878, 0.4023, 0.7415], ["Zn", 0.841, 0.5061, 0.9402], ["O", 0.5287, 0.3503, 0.6863], ["Zn", 0.9539, 0.6685, 0.822], ["O", 0.1492, 0.352, 0.6386], ["O", 0.973, 0.6253, 0.8596], ["O", 0.168, 0.8298, 0.6352], ["O", 0.365, 0.6955, 0.6357], ["Zn", 0.8162, 0.4993, 0.6539], ["O", 0.6914, 0.4962, 0.9171], ["O", 0.1611, 0.3474, 0.9646], ["O", 0.7976, 0.2912, 0.8489], ["O", 0.2689, 0.2411, 0.6853], ["O", 0.0839, 0.495, 0.6982], ["O", 0.5517, 0.7418, 0.9086], ["Zn", 0.6632, 0.1686, 0.6529], ["Zn", 0.5232, 0.0656, 0.7705], ["Zn", 0.9381, 0.4375, 0.8721], ["O", 0.6574, 0.9242, 0.6881], ["Zn", 0.4343, 0.0606, 0.8847], ["O", 0.3818, 0.1793, 0.9617], ["Hf", 0.9997, 0.3598, 0.665], ["O", 0.8839, 0.0244, 0.858], ["O", 0.0745, 0.921, 0.8478], ["Hf", 0.0018, 0.8469, 0.9404], ["Zn", 0.6196, 0.2164, 0.8315], ["O", 0.058, 0.9612, 0.9045], ["O", 0.8065, 0.3113, 0.6797], ["O", 0.2572, 0.1269, 0.8062], ["O", 0.499, 0.9746, 0.9588], ["Hf", 0.1373, 0.2251, 0.7161], ["Hf", 0.8324, 0.9984, 0.6661], ["Zn", 0.0352, 0.1741, 0.9423], ["Zn", 0.3211, 0.8284, 0.654], ["O", 0.9763, 0.1775, 0.6885], ["Hf", 0.606, 0.6546, 0.8286], ["O", 0.3826, 0.9571, 0.739], ["O", 0.9995, 0.5157, 0.9621], ["Zn", 0.184, 0.122, 0.8852], ["O", 0.4442, 0.7366, 0.7434], ["O", 0.5958, 0.7468, 0.794], ["O", 0.9813, 0.4873, 0.6374], ["O", 0.834, 0.6817, 0.9604], ["O", 0.6618, 0.335, 0.6366], ["O", 0.8714, 0.6857, 0.639], ["Hf", 0.9841, 0.558, 0.7297], ["O", 0.028, 0.2419, 0.7513], ["Zn", 0.8294, 0.1551, 0.8625], ["Zn", 0.8409, 0.1935, 0.7489], ["Zn", 0.3222, 0.362, 0.6511], ["O", 0.1601, 0.5925, 0.7531], ["O", 0.2767, 0.6108, 0.9119]]}, "structure_after_r2scan": {"lattice_angstrom": [[9.567, 5.524, 0.0], [-9.567, 5.524, 0.0], [0.0, 0.0, 46.907]], "sites_fractional": [["Ga", 0.9997, 0.5023, 0.5983], ["Ga", 0.1686, 0.8337, 0.5959], ["Ga", 0.0031, 0.0048, 0.5969], ["Ga", 0.1638, 0.3386, 0.5987], ["Ga", 0.3374, 0.6697, 0.5976], ["Ga", 0.3355, 0.1728, 0.5961], ["Ga", 0.5009, 0.5072, 0.6], ["Ga", 0.6699, 0.8379, 0.5978], ["Ga", 0.4966, 0.0046, 0.5996], ["Ga", 0.6659, 0.3373, 0.5981], ["Ga", 0.8384, 0.6717, 0.5993], ["Ga", 0.8342, 0.1676, 0.5984], ["N", 0.1682, 0.666, 0.5842], ["N", 0.3336, 0.004, 0.5838], ["N", 0.1666, 0.1728, 0.5844], ["N", 0.333, 0.5013, 0.5845], ["N", 0.5042, 0.8413, 0.5847], ["N", 0.5024, 0.3421, 0.5843], ["N", 0.6701, 0.6702, 0.5856], ["N", 0.8358, 0.0032, 0.5843], ["N", 0.6666, 0.1679, 0.5854], ["N", 0.8345, 0.5047, 0.5847], ["N", 0.002, 0.8372, 0.5841], ["N", 0.9975, 0.3345, 0.5845], ["Ga", 0.1668, 0.6658, 0.5427], ["Ga", 0.3341, 0.0006, 0.5425], ["Ga", 0.1665, 0.1679, 0.5428], ["Ga", 0.3334, 0.4998, 0.5431], ["Ga", 0.5008, 0.835, 0.5431], ["Ga", 0.501, 0.3356, 0.543], ["Ga", 0.667, 0.6664, 0.5435], ["Ga", 0.8334, 0.0005, 0.5427], ["Ga", 0.6664, 0.1664, 0.5434], ["Ga", 0.8335, 0.5008, 0.5432], ["Ga", 0.9996, 0.8334, 0.5426], ["Ga", 0.9998, 0.3334, 0.543], ["N", 0.0, 0.5, 0.5291], ["N", 0.1667, 0.8333, 0.5291], ["N", 0.0, 0.0, 0.5291], ["N", 0.1667, 0.3333, 0.5291], ["N", 0.3333, 0.6667, 0.5291], ["N", 0.3333, 0.1667, 0.5291], ["N", 0.5, 0.5, 0.5291], ["N", 0.6667, 0.8333, 0.5291], ["N", 0.5, 0.0, 0.5291], ["N", 0.6667, 0.3333, 0.5291], ["N", 0.8333, 0.6667, 0.5291], ["N", 0.8333, 0.1667, 0.5291], ["Ga", 0.0, 0.5, 0.4874], ["Ga", 0.1667, 0.8333, 0.4874], ["Ga", 0.0, 0.0, 0.4874], ["Ga", 0.1667, 0.3333, 0.4874], ["Ga", 0.3333, 0.6667, 0.4874], ["Ga", 0.3333, 0.1667, 0.4874], ["Ga", 0.5, 0.5, 0.4874], ["Ga", 0.6667, 0.8333, 0.4874], ["Ga", 0.5, 0.0, 0.4874], ["Ga", 0.6667, 0.3333, 0.4874], ["Ga", 0.8333, 0.6667, 0.4874], ["Ga", 0.8333, 0.1667, 0.4874], ["N", 0.1667, 0.6667, 0.4738], ["N", 0.3333, 1.0, 0.4738], ["N", 0.1667, 0.1667, 0.4738], ["N", 0.3333, 0.5, 0.4738], ["N", 0.5, 0.8333, 0.4738], ["N", 0.5, 0.3333, 0.4738], ["N", 0.6667, 0.6667, 0.4738], ["N", 0.8333, 1.0, 0.4738], ["N", 0.6667, 0.1667, 0.4738], ["N", 0.8333, 0.5, 0.4738], ["N", 0.0, 0.8333, 0.4738], ["N", 1.0, 0.3333, 0.4738], ["Ga", 0.1667, 0.6667, 0.4321], ["Ga", 0.3333, 1.0, 0.4321], ["Ga", 0.1667, 0.1667, 0.4321], ["Ga", 0.3333, 0.5, 0.4321], ["Ga", 0.5, 0.8333, 0.4321], ["Ga", 0.5, 0.3333, 0.4321], ["Ga", 0.6667, 0.6667, 0.4321], ["Ga", 0.8333, 1.0, 0.4321], ["Ga", 0.6667, 0.1667, 0.4321], ["Ga", 0.8333, 0.5, 0.4321], ["Ga", 0.0, 0.8333, 0.4321], ["Ga", 1.0, 0.3333, 0.4321], ["N", 0.0, 0.5, 0.4184], ["N", 0.1667, 0.8333, 0.4184], ["N", 0.0, 0.0, 0.4184], ["N", 0.1667, 0.3333, 0.4184], ["N", 0.3333, 0.6667, 0.4184], ["N", 0.3333, 0.1667, 0.4184], ["N", 0.5, 0.5, 0.4184], ["N", 0.6667, 0.8333, 0.4184], ["N", 0.5, 0.0, 0.4184], ["N", 0.6667, 0.3333, 0.4184], ["N", 0.8333, 0.6667, 0.4184], ["N", 0.8333, 0.1667, 0.4184], ["Ga", 0.0, 0.5, 0.3767], ["Ga", 0.1667, 0.8333, 0.3767], ["Ga", 0.0, 0.0, 0.3767], ["Ga", 0.1667, 0.3333, 0.3767], ["Ga", 0.3333, 0.6667, 0.3767], ["Ga", 0.3333, 0.1667, 0.3767], ["Ga", 0.5, 0.5, 0.3767], ["Ga", 0.6667, 0.8333, 0.3767], ["Ga", 0.5, 0.0, 0.3767], ["Ga", 0.6667, 0.3333, 0.3767], ["Ga", 0.8333, 0.6667, 0.3767], ["Ga", 0.8333, 0.1667, 0.3767], ["N", 0.1667, 0.6667, 0.363], ["N", 0.3333, 1.0, 0.363], ["N", 0.1667, 0.1667, 0.363], ["N", 0.3333, 0.5, 0.363], ["N", 0.5, 0.8333, 0.363], ["N", 0.5, 0.3333, 0.363], ["N", 0.6667, 0.6667, 0.363], ["N", 0.8333, 1.0, 0.363], ["N", 0.6667, 0.1667, 0.363], ["N", 0.8333, 0.5, 0.363], ["N", 0.0, 0.8333, 0.363], ["N", 1.0, 0.3333, 0.363], ["H", 0.3333, 1.0, 0.3413], ["H", 0.1667, 0.1667, 0.3413], ["H", 0.3333, 0.5, 0.3413], ["H", 0.5, 0.8333, 0.3413], ["H", 0.6667, 0.6667, 0.3413], ["H", 0.6667, 0.1667, 0.3413], ["H", 0.8333, 0.5, 0.3413], ["H", 0.0, 0.8333, 0.3413], ["H", 1.0, 0.3333, 0.3413], ["Ga", 0.9975, 0.4992, 0.0011], ["Ga", 0.167, 0.8338, 0.0006], ["Ga", 0.9991, 0.9992, 0.0007], ["Ga", 0.1671, 0.3328, 0.0027], ["Ga", 0.328, 0.6596, 0.0023], ["Ga", 0.3388, 0.1654, 0.9995], ["Ga", 0.5027, 0.4939, 0.9998], ["Ga", 0.6575, 0.8219, 0.9987], ["Ga", 0.5006, 0.9939, 0.9994], ["Ga", 0.665, 0.3265, 0.9975], ["Ga", 0.8309, 0.6646, 0.0003], ["Ga", 0.8334, 0.1639, 0.9986], ["N", 0.1635, 0.666, 0.0144], ["N", 0.3358, 0.9976, 0.0136], ["N", 0.169, 0.1643, 0.0133], ["N", 0.3371, 0.497, 0.0142], ["N", 0.4965, 0.8274, 0.0141], ["N", 0.5033, 0.3292, 0.0141], ["N", 0.6658, 0.663, 0.014], ["N", 0.8277, 0.9937, 0.0122], ["N", 0.6667, 0.1621, 0.0125], ["N", 0.8287, 0.4961, 0.0129], ["N", 0.9985, 0.832, 0.0137], ["N", 0.9968, 0.3309, 0.0143], ["Ga", 0.1661, 0.6669, 0.0557], ["Ga", 0.3342, 0.0, 0.0551], ["Ga", 0.1677, 0.1661, 0.0553], ["Ga", 0.3348, 0.4999, 0.0557], ["Ga", 0.5001, 0.8333, 0.0554], ["Ga", 0.501, 0.3329, 0.0551], ["Ga", 0.6665, 0.6665, 0.0552], ["Ga", 0.8318, 0.999, 0.0546], ["Ga", 0.6667, 0.1665, 0.0545], ["Ga", 0.8317, 0.4991, 0.0549], ["Ga", 0.9996, 0.8329, 0.0553], ["Ga", 0.9987, 0.3327, 0.0556], ["N", 0.0, 0.5, 0.069], ["N", 0.1667, 0.8333, 0.069], ["N", 0.0, 0.0, 0.069], ["N", 0.1667, 0.3333, 0.069], ["N", 0.3333, 0.6667, 0.069], ["N", 0.3333, 0.1667, 0.069], ["N", 0.5, 0.5, 0.069], ["N", 0.6667, 0.8333, 0.069], ["N", 0.5, 0.0, 0.069], ["N", 0.6667, 0.3333, 0.069], ["N", 0.8333, 0.6667, 0.069], ["N", 0.8333, 0.1667, 0.069], ["Ga", 0.0, 0.5, 0.1107], ["Ga", 0.1667, 0.8333, 0.1107], ["Ga", 0.0, 0.0, 0.1107], ["Ga", 0.1667, 0.3333, 0.1107], ["Ga", 0.3333, 0.6667, 0.1107], ["Ga", 0.3333, 0.1667, 0.1107], ["Ga", 0.5, 0.5, 0.1107], ["Ga", 0.6667, 0.8333, 0.1107], ["Ga", 0.5, 0.0, 0.1107], ["Ga", 0.6667, 0.3333, 0.1107], ["Ga", 0.8333, 0.6667, 0.1107], ["Ga", 0.8333, 0.1667, 0.1107], ["N", 0.1667, 0.6667, 0.1244], ["N", 0.3333, 1.0, 0.1244], ["N", 0.1667, 0.1667, 0.1244], ["N", 0.3333, 0.5, 0.1244], ["N", 0.5, 0.8333, 0.1244], ["N", 0.5, 0.3333, 0.1244], ["N", 0.6667, 0.6667, 0.1244], ["N", 0.8333, 1.0, 0.1244], ["N", 0.6667, 0.1667, 0.1244], ["N", 0.8333, 0.5, 0.1244], ["N", 0.0, 0.8333, 0.1244], ["N", 1.0, 0.3333, 0.1244], ["Ga", 0.1667, 0.6667, 0.1661], ["Ga", 0.3333, 1.0, 0.1661], ["Ga", 0.1667, 0.1667, 0.1661], ["Ga", 0.3333, 0.5, 0.1661], ["Ga", 0.5, 0.8333, 0.1661], ["Ga", 0.5, 0.3333, 0.1661], ["Ga", 0.6667, 0.6667, 0.1661], ["Ga", 0.8333, 1.0, 0.1661], ["Ga", 0.6667, 0.1667, 0.1661], ["Ga", 0.8333, 0.5, 0.1661], ["Ga", 0.0, 0.8333, 0.1661], ["Ga", 1.0, 0.3333, 0.1661], ["N", 0.0, 0.5, 0.1798], ["N", 0.1667, 0.8333, 0.1798], ["N", 0.0, 0.0, 0.1798], ["N", 0.1667, 0.3333, 0.1798], ["N", 0.3333, 0.6667, 0.1798], ["N", 0.3333, 0.1667, 0.1798], ["N", 0.5, 0.5, 0.1798], ["N", 0.6667, 0.8333, 0.1798], ["N", 0.5, 0.0, 0.1798], ["N", 0.6667, 0.3333, 0.1798], ["N", 0.8333, 0.6667, 0.1798], ["N", 0.8333, 0.1667, 0.1798], ["Ga", 0.0, 0.5, 0.2215], ["Ga", 0.1667, 0.8333, 0.2215], ["Ga", 0.0, 0.0, 0.2215], ["Ga", 0.1667, 0.3333, 0.2215], ["Ga", 0.3333, 0.6667, 0.2215], ["Ga", 0.3333, 0.1667, 0.2215], ["Ga", 0.5, 0.5, 0.2215], ["Ga", 0.6667, 0.8333, 0.2215], ["Ga", 0.5, 0.0, 0.2215], ["Ga", 0.6667, 0.3333, 0.2215], ["Ga", 0.8333, 0.6667, 0.2215], ["Ga", 0.8333, 0.1667, 0.2215], ["N", 0.1667, 0.6667, 0.2351], ["N", 0.3333, 1.0, 0.2351], ["N", 0.1667, 0.1667, 0.2351], ["N", 0.3333, 0.5, 0.2351], ["N", 0.5, 0.8333, 0.2351], ["N", 0.5, 0.3333, 0.2351], ["N", 0.6667, 0.6667, 0.2351], ["N", 0.8333, 1.0, 0.2351], ["N", 0.6667, 0.1667, 0.2351], ["N", 0.8333, 0.5, 0.2351], ["N", 0.0, 0.8333, 0.2351], ["N", 1.0, 0.3333, 0.2351], ["H", 0.3333, 1.0, 0.2569], ["H", 0.1667, 0.1667, 0.2569], ["H", 0.3333, 0.5, 0.2569], ["H", 0.5, 0.8333, 0.2569], ["H", 0.6667, 0.6667, 0.2569], ["H", 0.6667, 0.1667, 0.2569], ["H", 0.8333, 0.5, 0.2569], ["H", 0.0, 0.8333, 0.2569], ["H", 1.0, 0.3333, 0.2569], ["O", 0.2225, 0.9656, 0.6831], ["O", 0.9116, 0.3784, 0.9124], ["O", 0.485, 0.5325, 0.6392], ["O", 0.2942, 0.6358, 0.9634], ["Hf", 0.6267, 0.6282, 0.9311], ["O", 0.5456, 0.4392, 0.8089], ["O", 0.3355, 0.1673, 0.9057], ["O", 0.7633, 0.7232, 0.858], ["O", 0.3813, 0.7581, 0.6877], ["O", 0.7928, 0.6535, 0.8024], ["O", 0.8106, 0.7856, 0.9108], ["Zn", 0.7651, 0.6847, 0.7043], ["Hf", 0.2584, 0.9577, 0.821], ["O", 0.8456, 0.1657, 0.9586], ["Hf", 0.6836, 0.4435, 0.7792], ["O", 0.9413, 0.9546, 0.785], ["Hf", 0.1224, 0.464, 0.9385], ["Zn", 0.5024, 0.9328, 0.7104], ["O", 0.6853, 0.0285, 0.7583], ["Hf", 0.4396, 0.7817, 0.9376], ["O", 0.886, 0.5678, 0.7654], ["Hf", 0.396, 0.1519, 0.671], ["O", 0.5299, 0.4748, 0.9618], ["O", 0.3472, 0.8681, 0.9129], ["Hf", 0.7092, 0.8659, 0.8808], ["O", 0.8301, 0.3499, 0.7377], ["O", 0.5707, 0.1878, 0.9087], ["O", 0.8325, 0.5459, 0.6993], ["O", 0.1591, 0.085, 0.7382], ["O", 0.5689, 0.6271, 0.6956], ["O", 0.1046, 0.8065, 0.7943], ["O", 0.736, 0.0543, 0.8992], ["O", 0.895, 0.8663, 0.6859], ["O", 0.3898, 0.9261, 0.7975], ["O", 0.0011, 0.005, 0.9605], ["O", 0.6818, 0.3132, 0.9577], ["O", 0.6871, 0.844, 0.6376], ["Hf", 0.4972, 0.3136, 0.9294], ["Zn", 0.3144, 0.7895, 0.7656], ["Zn", 0.3439, 0.0004, 0.942], ["O", 0.644, 0.2534, 0.7905], ["Zn", 0.2987, 0.6085, 0.7165], ["O", 0.0388, 0.7148, 0.9094], ["O", 0.5454, 0.1233, 0.6946], ["Hf", 0.1975, 0.717, 0.8853], ["O", 0.221, 0.2712, 0.8596], ["O", 0.7723, 0.7551, 0.7433], ["O", 0.0519, 0.7675, 0.7327], ["Zn", 0.1989, 0.4397, 0.7661], ["Zn", 0.9493, 0.9744, 0.8245], ["O", 0.9985, 0.9933, 0.6371], ["O", 0.1585, 0.5292, 0.8661], ["O", 0.2824, 0.8836, 0.8599], ["O", 0.2429, 0.3495, 0.7947], ["Zn", 0.1172, 0.1384, 0.7767], ["Zn", 0.2211, 0.955, 0.7257], ["Hf", 0.3447, 0.3101, 0.8242], ["Hf", 0.0333, 0.8609, 0.6584], ["Hf", 0.7406, 0.2015, 0.9266], ["Hf", 0.9482, 0.783, 0.877], ["Zn", 0.4748, 0.4452, 0.7143], ["O", 0.1632, 0.8631, 0.9615], ["O", 0.1217, 0.306, 0.9099], ["O", 0.5855, 0.8004, 0.8489], ["Hf", 0.9402, 0.7799, 0.7675], ["O", 0.4244, 0.5097, 0.8472], ["O", 0.3398, 0.1968, 0.6344], ["O", 0.6018, 0.7661, 0.9611], ["Hf", 0.5227, 0.7162, 0.6634], ["O", 0.8372, 0.1539, 0.6388], ["O", 0.4416, 0.4636, 0.91], ["O", 0.4783, 0.0223, 0.6397], ["O", 0.4311, 0.1613, 0.8416], ["Hf", 0.293, 0.4553, 0.8814], ["Hf", 0.6462, 0.8286, 0.7569], ["Hf", 0.6808, 0.3272, 0.7082], ["O", 0.2955, 0.4285, 0.7269], ["O", 0.5949, 0.4038, 0.7417], ["Zn", 0.84, 0.5042, 0.9399], ["O", 0.533, 0.3467, 0.6868], ["Zn", 0.9631, 0.683, 0.8213], ["O", 0.1515, 0.3499, 0.6385], ["O", 0.9882, 0.633, 0.8587], ["O", 0.1696, 0.8285, 0.635], ["O", 0.3684, 0.6979, 0.6357], ["Zn", 0.819, 0.4974, 0.6546], ["O", 0.6888, 0.4919, 0.9168], ["O", 0.1523, 0.3406, 0.9641], ["O", 0.7984, 0.2924, 0.8493], ["O", 0.2719, 0.2372, 0.6855], ["O", 0.0883, 0.492, 0.6984], ["O", 0.5513, 0.7436, 0.9082], ["Zn", 0.6668, 0.1653, 0.6533], ["Zn", 0.5314, 0.066, 0.7722], ["Zn", 0.9496, 0.4429, 0.8702], ["O", 0.6616, 0.9223, 0.6883], ["Zn", 0.4088, 0.0759, 0.8812], ["O", 0.3793, 0.1723, 0.9613], ["Hf", 0.0036, 0.3588, 0.6652], ["O", 0.8828, 0.0213, 0.857], ["O", 0.0522, 0.8944, 0.8428], ["Hf", 0.0005, 0.8461, 0.9394], ["Zn", 0.6219, 0.2346, 0.8321], ["O", 0.0607, 0.9584, 0.9024], ["O", 0.8103, 0.3081, 0.6798], ["O", 0.2361, 0.1145, 0.8054], ["O", 0.4969, 0.9659, 0.96], ["Hf", 0.1428, 0.227, 0.7163], ["Hf", 0.8362, 0.9969, 0.6665], ["Zn", 0.0187, 0.1687, 0.9429], ["Zn", 0.3223, 0.8284, 0.6548], ["O", 0.9811, 0.1766, 0.6886], ["Hf", 0.6087, 0.6506, 0.8277], ["O", 0.3883, 0.9617, 0.7405], ["O", 0.9969, 0.5094, 0.9616], ["Zn", 0.1634, 0.1489, 0.892], ["O", 0.4583, 0.7521, 0.7424], ["O", 0.5936, 0.7387, 0.7928], ["O", 0.9832, 0.4845, 0.6374], ["O", 0.8365, 0.6796, 0.9602], ["O", 0.6651, 0.3326, 0.6368], ["O", 0.8747, 0.6841, 0.6389], ["Hf", 0.992, 0.557, 0.73], ["O", 0.039, 0.2476, 0.7526], ["Zn", 0.8289, 0.1535, 0.862], ["Zn", 0.8501, 0.1979, 0.7511], ["Zn", 0.3242, 0.3592, 0.6517], ["O", 0.1718, 0.594, 0.7532], ["O", 0.2721, 0.6068, 0.9117]]}, "definitions": "The barrier for holes is the channel's valence edge less the insulator's, and that for electrons is the insulator's conduction edge less the channel's. By our own rule, the glass's valence edge passes over one filled level for every 20 anions, which in oxides usually puts it 0.2 to 0.7 eV under the highest, and with nitrogen can put it further. Its conduction edge passes over up to as many empty levels that are spread over fewer than ten atoms.", "run_times": ["r²SCAN and HSE06 on the channel's crystal (4 atoms): 11 s on 16 vCPUs (Intel Xeon).", "melt, quench and vibrations of the glass with PET-MAD, 6 runs (115 atoms): 2,592 to 3,859 s each on 4 vCPUs (AMD EPYC).", "r²SCAN relaxation of the glass in the DFT code, 6 runs (115 atoms): 152 to 586 s each on 16 vCPUs (AMD EPYC, Intel Xeon).", "levels of the glass in the DFT code, once with HSE06 and twice with dielectric-dependent PBE0, 6 runs (115 atoms): 566 to 1,072 s each on 16 vCPUs (AMD EPYC, Intel Xeon).", "melt and quench of the insulator on the channel with PET-MAD, 10 runs (297 atoms): 714 to 2,907 s each on 16 vCPUs (AMD EPYC, Intel Xeon).", "r²SCAN relaxation of the stack in the DFT code, 10 runs (387 atoms): 479 to 3,977 s each on 16 vCPUs (AMD EPYC, Intel Xeon)."]}